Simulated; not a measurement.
{"property": "formation energy and charge levels of a defect in a 2D semiconductor or insulator", "host": "monolayer MoSe₂ (2H)", "formula": "MoSe2", "defect": "Zr on a site of Se", "symbol": "Zr_Se", "series": ["Atoms on a site of Se, in monolayer MoSe₂, with what is put in changing", "Monolayers with Zr on the site of an anion, with the host changing"], "method": "Plane-wave PAW DFT in our DFT code, on a free-standing monolayer that repeats only in its plane, with no symmetry and no vibrations. r²SCAN+rVV10 made 73 rough relaxations in a cell of 48 sites at one k-point, from different sites, remade bonds, random moves and net spins, and from the lowest neutral shapes among 120 relaxations in a learned potential. The search had no starts from the learned potential PET-MAD. In 3,051 other cases its starts gave a neutral form over 0.1 eV (4% of a typical gap) below the other first starts' in 1.0%, and such a form of another defect in 2.4%. That test covered only neutral states. r²SCAN+rVV10 relaxed the lowest few at each charge in the main cell of 108 sites at Γ, and HSE06, which has no dispersion here, relaxed the lowest few of those, and each charge's shape at the next. r²SCAN+rVV10 also tried HSE06's lowest. rev-vdW-DF2 relaxed only r²SCAN+rVV10's lowest, or failing that HSE06's. Each of these three functionals has its own lattice, which is held. Forces were brought under 0.025 eV/Å. The charges from −2 to +2 were tried. The screened hybrid is a single point on HSE06's structure. It is r²SCAN with a share of exact exchange that follows the sheet's calculated screening, from 6% at short range to 100% at long range. Spin–orbit coupling is only in the values that name it, which are single points with any moment along the normal. Each listed charge's lowest state in the main cell was tested by our DFT code's search for lower electronic states. A charged cell is corrected to a lone defect by our own form of the dielectric-slab correction (after Komsa and others, Phys. Rev. X 4, 031044), with r²SCAN+rVV10's static polarisabilities and the far atoms' potentials.", "lab_check_and_known_error": "This kind missed its lab check for levels, sites and ionisation energies, and passed it for the type of doping. The levels were measured by tunnelling in Mo and W dichalcogenides on substrates, while these sheets are free, and are themselves uncertain by 0.1 to 0.35 eV. With spin–orbit shifts added, HSE06's one-electron levels missed 21 measured depths by 0.30 eV on average (14% of the gap, against a mark of 10%), mostly by being shallower, and ordered 87% of clearly different pairs rightly. Its charge transition levels missed 12 by 0.29 eV (15%), the screened hybrid's by 0.27 (14%), and both ordered only 55% rightly. HSE06 had the measured type of doping in 24 of 26 cases, and the site, shape or spin in 10 of 14, some of them measured on thicker crystals, and two hosts' ionisation energies missed by 3% on average. Before doubtful measurements were set aside those were 25 of 29, 10 of 15 and, for three hosts, 6%. No formation energy was checked against a measurement. In r²SCAN+rVV10, and mostly in Mo and W dichalcogenides, a cell about twice as large moved formation energies and levels by 0.02 eV on average (under 1% of the mean energy or gap), though a shallow carrier's can move by 0.2. In that functional VASP repeated 49 formation energies to 0.02 eV on average (0.7% of their mean size), and 99 levels to under 0.01 eV (0.3% of the gap). In 59 cases from across this kind, a search with three times the starts found an HSE06 state that was over 0.1 eV lower (4% of a typical gap) at 10 of 195 charges, by up to 0.85 eV, though at none in a Mo or W dichalcogenide.", "definitions": "A defect counts as named while its guests stay near their sites and no other atom leaves its own by most of a bond. Other defects of the same atoms, such as swaps, weren't searched in full. Charge transition levels are thermodynamic, between the lowest shapes and spins found at each charge, and include the weakly screened energy of charging a sheet in vacuum. Of the band gaps, only the screened hybrid's and G₀W₀'s have that energy too, so a level just beyond another method's edge (a negative depth) can be inside a free sheet's gap. The screened hybrid's depths can be a few tenths of an eV too large, as its gap is mostly wider than G₀W₀'s and lacks spin–orbit coupling. A substrate or a dielectric would narrow the gap, and make donors and acceptors shallower. A carrier spreads over the cell if its mean weight on the outer half of the atoms is over 60% of that on all. A charge that is only such a carrier isn't counted, and a method that doesn't hold a charge has no value for its levels. A defect that is positive at mid-gap acts as a donor, and one that is negative as an acceptor, while a neutral one may still be a deep trap. There two charges are given where a level lies within 0.1 eV, and a neutral defect's spread carrier counts as given up. The screening length is 2π times the in-plane polarisability. One-electron levels are Kohn–Sham eigenvalues above that method's valence band, aligned by the far atoms with no charge correction. They're among the ten bands on either side of the last filled one, less those that spread over the cell. Without spin or spin–orbit coupling each holds two electrons. HSE06's solid reservoirs have r²SCAN+rVV10's cells, which are scaled to its own minimum unless they hold layers, chains or molecules. In a limit that is rich in one of the host's elements, the monolayer sets the other's, and no further compound is considered. A method in which the monolayer is unstable against its elements has no such limits. Heights count from the bent sheet, and nearest atoms are in Å from the defect's middle, with z along the normal. Moments are Hirshfeld's. A small v is a vacancy.", "notes": ["In HSE06 the level to the charge +2 lies well inside the valence band, and isn't listed.", "At the charge -2, r²SCAN+rVV10 didn't hold a further electron at the defect."], "host_values": {"lattice_constants_Å": {"HSE06": [3.281], "r²SCAN+rVV10": [3.304], "rev-vdW-DF2": [3.304]}, "bonds_in_HSE06_Å": {"Mo–Se": [2.51]}, "band_gap_eV": {"HSE06": 1.98, "screened hybrid": 2.44, "r²SCAN+rVV10": 1.57, "rev-vdW-DF2": 1.49, "r²SCAN+rVV10 with spin–orbit coupling": 1.46, "G₀W₀ from r²SCAN, on HSE06's structure": 2.18}, "valence_band_from_the_vacuum_eV": {"HSE06": -5.72, "screened hybrid": -5.99, "r²SCAN+rVV10": -5.58, "rev-vdW-DF2": -5.53, "r²SCAN+rVV10 with spin–orbit coupling": -5.48}, "static_screening_length_in_r²SCAN+rVV10_Å": 49.5, "carriers_trapped_by_the_perfect_sheet": {"about": "In the same cells and methods, the sheet with no defect was searched for a pair of holes or of electrons that traps itself, from joined atoms and broken bonds, and in HSE06 for a single carrier, from a few distortions. A positive depth means that they are lower trapped than in the band, and a negative one that the state is metastable. No barrier to trapping was calculated, and none of this was checked against a measurement.", "states": [{"carriers": "an electron", "structure_in_HSE06": "No bond is made or broken. The largest moment is 0.53 μB, on Mo.", "transition": "(0/-1)", "below_the_conduction_band_eV": {"HSE06": -0.29, "screened hybrid": -0.07}}]}, "formation_energy_eV_per_formula_unit": {"HSE06": -2.31, "r²SCAN+rVV10": -2.05, "rev-vdW-DF2": -1.85}}, "formation_energy_when_neutral_eV": {"from hcp Zr and solid Se (P3_121)": {"HSE06": 2.05, "r²SCAN+rVV10": 2.13, "rev-vdW-DF2": 2.11}, "on the two limits": "They are lower bounds, since a guest's own compounds with the host's elements may form first, which can raise them by several eV.", "Mo-rich, with Zr from hcp Zr": {"HSE06": 0.89, "r²SCAN+rVV10": 1.11, "rev-vdW-DF2": 1.19}, "Se-rich, with Zr from hcp Zr": {"HSE06": 2.05, "r²SCAN+rVV10": 2.13, "rev-vdW-DF2": 2.11}}, "charge_with_the_Fermi_level_at_mid_gap": {"HSE06": "0", "screened hybrid": "0", "r²SCAN+rVV10": "0", "rev-vdW-DF2": "0"}, "charges_stable_within_the_gap": {"HSE06": [1, 0], "screened hybrid": [1, 0]}, "charge_transition_levels": [{"transition": "(+1/0)", "from_the_vacuum_eV": {"HSE06": -5.54, "screened hybrid": -5.53, "r²SCAN+rVV10": -5.54, "rev-vdW-DF2": -5.56, "r²SCAN+rVV10 with spin–orbit coupling": -5.53}, "above_the_valence_band_eV": {"HSE06": 0.18, "screened hybrid": 0.46, "r²SCAN+rVV10": 0.04, "rev-vdW-DF2": -0.03, "r²SCAN+rVV10 with spin–orbit coupling": -0.05}, "below_the_conduction_band_eV": {"HSE06": 1.79, "screened hybrid": 1.98, "r²SCAN+rVV10": 1.53, "rev-vdW-DF2": 1.52, "r²SCAN+rVV10 with spin–orbit coupling": 1.51}}, {"transition": "(0/-1)", "from_the_vacuum_eV": {"HSE06": -3.54, "screened hybrid": -3.54}, "above_the_valence_band_eV": {"HSE06": 2.18, "screened hybrid": 2.45}, "below_the_conduction_band_eV": {"HSE06": -0.21, "screened hybrid": -0.01}, "notes_on_the_results": {"caution": ["In HSE06 and the screened hybrid the perfect sheet's own level for trapped electrons is deeper than this one or within 0.2 eV of it, so in this step the defect holds them little better, if at all."]}}], "agreement_of_the_methods": "HSE06, r²SCAN+rVV10 and rev-vdW-DF2 agree on the sign of the formation energy from the elements, and span 0.08 eV, or 4% of the largest. HSE06, screened hybrid, r²SCAN+rVV10 and rev-vdW-DF2 agree on its charge at mid-gap. From the vacuum, the 4 functionals' (+1/0) levels span 0.03 eV, or 2% of HSE06's gap. From the vacuum, the 2 functionals' (0/-1) levels span 0.00 eV, or 0% of HSE06's gap.", "states": [{"charge": 1, "method": "HSE06", "net_spin_μB": 1, "structure": "One Zr lies 0.28 Å outwards and 0.43 Å sideways from a site of Se, with 4 Mo at 2.67 (×2), 2.99 and 3.84 Å and 5 Se at 2.81 (×2), 3.21 (×2) and 3.54 Å.", "largest_moments_μB": ["Mo 0.52", "Zr 0.25"], "Bader_charges_e": ["Zr +1.37"], "one_electron_levels_in_the_gap_eV": {"HSE06": ["1.88: up, empty, 53% on Mo, 30% on Se, 17% on Zr", "0.87: down, empty, 53% on Mo, 25% on Se, 21% on Zr", "1.90: down, empty, 51% on Mo, 32% on Se, 17% on Zr"], "r²SCAN+rVV10 with spin–orbit coupling": ["0.41: empty", "1.37: empty", "1.40: empty", "1.44: empty"]}, "charge_correction_eV": 0.79, "nearest_atoms": ["Zr 0.00 0.00 1.82", "Mo -1.94 1.11 -0.16", "Mo -0.40 -1.66 -0.23", "Mo 1.24 1.16 -0.23", "Se 2.79 0.20 1.60", "Se 1.21 -2.53 1.60", "Se -1.94 2.95 1.57", "Se -3.54 0.19 1.57", "Se -1.97 -2.52 1.56", "Se 1.19 2.95 1.56", "Se -0.37 0.21 -1.89", "Mo 2.89 -1.68 -0.08"]}, {"charge": 0, "method": "HSE06", "net_spin_μB": 0, "structure": "One Zr lies 0.22 Å outwards from a site of Se, with 3 Mo at 2.71 Å and 6 Se at 3.15 Å.", "Bader_charges_e": ["Zr +1.32"], "one_electron_levels_in_the_gap_eV": {"HSE06": ["0.15 (×2): filled, 65% on Mo, 25% on Se, 10% on Zr"], "r²SCAN+rVV10 with spin–orbit coupling": ["0.07 (×2): filled", "0.16 (×2): filled"]}, "nearest_atoms": ["Zr 0.00 0.00 1.74", "Mo -1.61 0.92 -0.23", "Mo -0.01 -1.85 -0.23", "Mo 1.60 0.92 -0.24", "Se 3.14 -0.01 1.55", "Se 1.55 2.73 1.55", "Se -1.57 2.73 1.55", "Se 1.58 -2.72 1.55", "Se -3.16 -0.01 1.55", "Se -1.59 -2.72 1.55", "Se -0.01 0.00 -1.92"]}, {"charge": -1, "method": "HSE06", "net_spin_μB": 1, "structure": "One Zr lies 0.21 Å outwards from a site of Se, with 3 Mo at 2.68 (×2) and 2.70 Å and 6 Se at 3.13 (×2) and 3.16 (×4) Å.", "largest_moments_μB": ["Mo 0.70", "Zr 0.07"], "Bader_charges_e": ["Zr +1.28"], "one_electron_levels_in_the_gap_eV": {"HSE06": ["0.17: up, filled, 66% on Mo, 24% on Se, 10% on Zr", "0.29: up, filled, 58% on Mo, 27% on Se, 15% on Zr", "1.31: up, filled, 60% on Mo, 32% on Se, 8% on Zr", "0.21: down, filled, 64% on Mo, 25% on Se, 12% on Zr", "0.44: down, filled, 63% on Mo, 26% on Se, 11% on Zr"]}, "charge_correction_eV": 0.67, "nearest_atoms": ["Zr 0.00 0.00 1.72", "Mo 1.60 0.86 -0.24", "Mo -1.60 0.86 -0.24", "Mo 0.00 -1.86 -0.24", "Se -1.52 2.73 1.53", "Se 1.52 2.73 1.53", "Se 1.59 -2.71 1.55", "Se -1.59 -2.71 1.54", "Se -3.16 -0.01 1.55", "Se 3.16 0.00 1.55", "Se 0.00 -0.04 -1.94"]}], "run_times": ["r²SCAN+rVV10 single point in our DFT code (48 atoms): 16 s on 4 vCPUs (AMD EPYC).", "r²SCAN+rVV10 rough relaxations of the search, up to eight in turn, in our DFT code, 17 runs (48 atoms): 85 to 4,945 s each on 4 vCPUs (AMD EPYC 9755).", "relaxations with a learned potential, and not DFT (48 atoms): 3 s on one shared H100.", "r²SCAN+rVV10 single point in our DFT code, 5 runs (108 atoms): 37 to 145 s each on 16 vCPUs (AMD EPYC, AMD EPYC 9755).", "r²SCAN+rVV10 relaxation in our DFT code, 10 runs (108 atoms): 88 to 475 s each on 16 vCPUs (AMD EPYC 9755, Intel Xeon 6975P-C).", "HSE06 single point in our DFT code (108 atoms): 18 s on one H200.", "HSE06 relaxation in our DFT code, 9 runs (108 atoms): 16 to 38 s each on one H100.", "HSE06 search for a lower electronic state in our DFT code, 4 runs (108 atoms): 41 to 86 s each on one H100.", "r²SCAN+rVV10 search for a lower electronic state in our DFT code, 3 runs (108 atoms): 442 to 1,044 s each on 16 vCPUs (AMD EPYC 9755, Intel Xeon Platinum 8488C).", "screened hybrid single point in our DFT code (108 atoms): 23 s on one H200.", "screened hybrid single point with a search for a lower electronic state in our DFT code, 4 runs (108 atoms): 51 to 112 s each on one H100.", "rev-vdW-DF2 single point in our DFT code (108 atoms): 30 s on 16 vCPUs (AMD EPYC).", "rev-vdW-DF2 relaxation with a search for a lower electronic state in our DFT code, 4 runs (108 atoms): 112 to 354 s each on 16 vCPUs (AMD EPYC 9755).", "r²SCAN+rVV10 spin–orbit single point in our DFT code (108 atoms): 14 s on one H200.", "r²SCAN+rVV10 spin–orbit single point with a search for a lower electronic state in our DFT code, 3 runs (108 atoms): 19 to 40 s each on one H100."]}